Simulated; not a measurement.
{"formula": "KIO3", "space_group": "R3m", "property": "relaxed structure and ground state", "method": {"name": "BLYP", "program": "dft", "in_general": "The crystal is relaxed with density functional theory in a plane-wave PAW code, using BLYP, a GGA functional, with spin. DFT starts from a learned potential's guess (PET-MAD or PET-OMat) where that lies near the starting structure, and from the starting structure too where the guess goes far. A few collinear magnetic orders are tried wherever a moment survives, and the relaxation keeps the starting symmetry unless such an order lowers it. All this is at 0 K, for perfectly ordered crystals, without zero-point energy, spin–orbit coupling, a Hubbard U or long-range dispersion forces.", "caveats": ["At room temperature the crystal is triclinic, so a measurement may be of that form and not of this one."]}, "values": {"volume_Å3_per_atom": 20.54, "density_g_per_cm3": 3.46, "formation_energy_eV_per_atom": -0.883, "band_gap_eV": 2.85, "least_direct_gap_eV": 2.85, "magnetic_order": "none"}, "structure": {"cell": {"a": 6.38, "c": 8.742}, "sites": [["K", "3a", 0, 0, 0], ["I", "3a", 0, 0, 0.5284], ["O", "9b", 0.1496, 0.8504, 0.4333]], "relaxed_in": "BLYP", "starting_structure": "a calculated one from the Materials Project", "before_relaxation": {"space_group": "R3m", "cell": {"a": 6.203, "c": 7.864}, "sites": [["K", "3a", 0, 0, 0], ["I", "3a", 0, 0, 0.4985], ["O", "9b", 0.1488, 0.8512, 0.3883]]}}, "notes_on_the_results": {"notes": ["Relaxed KIO₃: space group R3m, 5 atoms in the primitive cell, 20.54 Å³ per atom, 3.46 g/cm³", "Neighbours: K has 9 O (3 at 2.88 and 6 at 3.31 Å). I has 3 O at 1.85 Å [IO₃ trigonal pyramid]. O has 1 I at 1.85 Å and 3 K (1 at 2.88 and 2 at 3.31 Å).", "The strongest bonds, judged by their lengths, form a three-dimensional network, which would be layers without the K–O bonds of 3.31 Å or more.", "Formation energy: −0.883 eV per atom, from bcc K (space group Im-3m), solid I₂ (space group Cmce) and O₂ molecules.", "Magnetism: no moments survive from a start with parallel spins.", "Band gap (BLYP): 2.85 eV, direct, at the zone-boundary point k = (0, 0, 1.5). Here k is in the reciprocal axes of the conventional cell."]}, "run_times": {"this_calculation": ["BLYP single point (5 atoms, 108 k-points, spin-polarised): 3 s on 4 vCPUs (AMD EPYC).", "BLYP relaxation, 3 runs (5 atoms): from 6 s (108 k-points, 3 steps) to 17 s (108 k-points, 14 steps) on 4 vCPUs (AMD EPYC), summing to 31 s.", "BLYP single point with band energies, 2 runs (5 atoms, 108 k-points): 3 s (bands at 11 k-points) and 9 s (bands at 102 k-points) on 4 vCPUs (Intel Xeon).", "Together these used 3.1 vCPU-minutes."]}}